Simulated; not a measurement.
{"formula": "ErBi2O4Br", "space_group": "P4/mmm", "property": "quasiparticle band gap", "method": {"name": "G₀W₀ from r²SCAN, without phonons or spin–orbit coupling, but for the values that name the coupling", "program": "our DFT code", "known_error": "In our tests on nine simple compounds of Tl, Pb or Bi, G₀W₀ from r²SCAN was 0.3 eV too wide on average with spin–orbit coupling."}, "notes": ["The 4f electrons of Er are held in the core, so this is the gap between the other bands, and any 4f level inside it is missed. There is no harder PAW file with that core, so every run has the usual one for Er.", "Spin–orbit coupling on Bi can narrow the gap by tenths of an eV or more where its p or d states form a band edge, above all a degenerate one.", "Excitons absorb light below this gap: by some tens of meV in a covalent semiconductor, by up to several tenths of an eV in an oxide, and by 1 to 4 eV where molecular ions or separate groups, such as NO₂⁻ or VO₄³⁻, hold them.", "Our DFT code gives the quasiparticle levels, and our own scripts extrapolate them in plane waves and k-points and interpolate them onto a denser mesh of k-points.", "The remaining notes are on the crystal's structure and ground state.", "Er is calculated as trivalent, with its 4f electrons held in the core, so their moment and levels are left out. Its PAW file is pslibrary's, regenerated with an added f projector that was set by agreement with VASP.", "The ground state's values with spin–orbit coupling are our DFT code's without it, plus the changes that VASP finds in r²SCAN, since our DFT code can't add it with our PAW files that hold 4f electrons in the core."], "caution": "Some of these results are doubtful; see the notes after them.", "structure": {"cell": {"a": 3.858, "c": 9.241}, "sites": [["Er", "1a", 0, 0, 0], ["Bi", "2h", 0.5, 0.5, 0.2666], ["O", "4i", 0, 0.5, 0.1464], ["Br", "1b", 0, 0, 0.5]], "relaxed_in": "r²SCAN", "starting_structure": "a measured one from the Crystallography Open Database"}, "values": {"band_gap_eV": 2.8, "gap_type": "indirect", "valence_top_at": "R", "conduction_bottom_at": "Γ", "least_direct_gap_eV": 3.17, "least_direct_gap_at": "Γ", "numerical_error_eV": 0.08, "quasiparticle_weight_at_valence_top": 0.78, "quasiparticle_weight_at_conduction_bottom": 0.83, "gap_between_the_same_states_in_r²SCAN_eV": 1.86, "gap_between_the_same_states_with_bare_exchange_eV": 8.3, "band_gap_with_spin_orbit_eV": 2.62, "least_direct_gap_with_spin_orbit_eV": 3.0}, "ground_state": {"method": "r²SCAN", "program": "our DFT code", "energy_above_hull_meV_per_atom": 0, "band_gap_eV": 1.86, "band_gap_with_spin_orbit_eV": 1.67, "magnetic_order_without_4f_moments": "none"}, "notes_on_the_results": {"notes": ["On 64 k-points, with the screening and the empty bands cut off at 100 eV, G₀W₀'s gap is an unconverged 2.36 eV. Extrapolating the mesh, from 16 and 64 points, changes that by +0.01 eV. Extrapolating the basis, by runs with harder PAW files and cutoffs of up to 260 eV on a coarser mesh, and by a remainder that is fitted to higher cutoffs in small cells, changes it by +0.43 eV. The numerical error is about ±0.08 eV, mostly from the basis.", "The gap with spin–orbit coupling is G₀W₀'s, less the 0.18 eV that the coupling takes from the gap in VASP's r²SCAN on this structure. That is only an estimate, and may be too wide, since VASP's band edges weren't searched for. The least direct gap with it is estimated in the same way. The coupling can't be added in our DFT code, since our PAW files with 4f electrons in the core are only scalar-relativistic.", "The remaining notes are on the crystal's structure and ground state.", "The ground state's band edges weren't searched for again with spin–orbit coupling, so its gap with that may be too wide."]}, "run_times": {"this_property": ["Our DFT code, G₀W₀@r²SCAN quasiparticle energies with their ground state, 6 runs (8 atoms): from 8 s (4 k-points, 348 bands, 100 eV screening cutoff) to 56 s (4 k-points, 1,358 bands, 260 eV screening cutoff) on 4 vCPUs (Intel Xeon), summing to 2.9 min.", "Our DFT code, r²SCAN single point with band energies (8 atoms, 72 k-points, bands at 6 k-points): 8 s on 4 vCPUs (Intel Xeon).", "Together these used 12 vCPU-minutes."]}}